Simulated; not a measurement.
{"step": "H in the O vacancy → the vacancy + H on a nearby anion, in a cell of charge +1", "site": "a vacancy of O", "place": "5.1 Å into the amorphous Al₂O₃ from interface 2, amorphous InGaZn₄O₇ over amorphous Al₂O₃", "stack": "amorphous Al₂O₃ on amorphous InGaZn₄O₇", "series": ["the reactions of one O vacancy (at O210, a vacancy of O) in a stack of amorphous Al₂O₃ on amorphous InGaZn₄O₇, by the reagent", "the step H in the O vacancy → the vacancy + H on a nearby anion, in a cell of charge +1, at the O vacancy of amorphous Al₂O₃ in a stack of amorphous Al₂O₃ on amorphous InGaZn₄O₇, by its depth at interface 2, amorphous InGaZn₄O₇ over amorphous Al₂O₃"], "model": "The clean cell has 273 atoms and is 11.0 × 11.0 Å in the plane. It repeats 14 Å of amorphous InGaZn₄O₇ and 11 Å of amorphous Al₂O₃, with no vacuum. The periodic stack has 14 Å of amorphous InGaZn₄O₇ and 11 Å of amorphous Al₂O₃, with two abrupt interfaces and no hydrogen. Both glasses were melted and quenched together, with walls to keep their cations from mixing, on the learned potential NEP89, and then annealed on the learned potential PET-MAD, while a restraint kept the layers from polarising along the normal. This one was chosen from 10 that r²SCAN relaxed, by their energies, gaps, built-in fields and odd coordinations. r²SCAN aged it by keeping whichever of 490 local disturbances lowered it, and relaxed its atoms and its period at a fixed area. The disorder of so small a cell leaves a built-in field of about 0.6 V/nm in the amorphous Al₂O₃, in r²SCAN. It is one model of many possible local structures.", "method": "Plane-wave PAW DFT in our DFT code, with waves that fade out about a cutoff of 510 eV and end at 561, the one k-point (¼, ¼, ¼) and 0.01 eV of Gaussian smearing. A model of springs sketched routes for this step, with its possible partners and the sides from which they meet. A learned potential followed those, and proposed 4 routes. The meta-GGA r²SCAN took a single point at each one's top, and relaxed the ends of the lowest 2, with all atoms free in a fixed lattice. It ran a climbing-image nudged elastic band of five inner images on 1 of them. The screened hybrid HSE06 then relaxed that route's ends and band again. The values in the double range-separated hybrid HISS are single points on HSE06's structures. A charge's periodic images are removed by this study's own solution of Komsa and Pasquarello's model for layered dielectrics. A band edge is the bulk's in the same functional, lined up by the potential in its layer. Every functional's start, top and end were solved with a search for lower electronic states. This is one step at one site of one model, and another mechanism can be lower. The energies have no vibrations, tunnelling or temperature.", "known_errors": "Against 10 measured activation energies of H₂'s reaction with dangling bonds and of the H's loss, with zero-point terms, HSE06 was 0.35 eV off on average (16% of their size). That missed our marks, but beat predicting no change between like cases. The others' mean misses were: HISS 0.36 eV (17%), r²SCAN 0.39 eV (18%). At the Si and Ge of a channel, its barriers counted from H₂ in the gas were on average 0.33 eV too low (21%), and its energies to free an H atom 0.48 eV too high (18%). Some of the measured barriers count from H₂ dissolved in the oxide, which could move that first error by 0.1 eV (6%) either way. Those are all in Si, SiGe, SiC or SiO₂, and no other material's, passivant's or step's energy was checked. In 162 cases drawn at random, a wider search from another seed found a top over 0.1 eV lower in r²SCAN for 11, by up to 1.05 eV (65% of its barrier). In 124 cases, VASP's r²SCAN barrier on the same structures differed by 0.01 eV on average (0.9%).", "notes": ["In HSE06 and r²SCAN an atom over 5 Å away moves by over 0.4 Å between the ends, so the energies may include a change in the stack itself."], "conventions": "The reaction energy is the end's less the start's. Each is this route's own local minimum, with the reactants or the products side by side, and their lowest form can lie well under it. Atoms keep their numbers in the clean stack, but for added ones and the site's own H, which follow those, and z runs across the layers. Each near atom is given in one periodic image, so a bond may cross the cell's edge. An IAO charge is an atom's charge in our DFT code's intrinsic atomic orbitals. This thin cell's gap is wider than the bulk's, so it can hold a carrier on atoms that it would leave in a thick layer.", "bonds_in_HSE06": {"broken": ["Al155–H274", "Al164–O206", "Al165–H274"], "formed": ["O87–Al164", "O142–Al166", "Al173–O201", "O206–H274"]}, "barrier_eV": {"HSE06": 2.48, "HISS": 2.78, "r²SCAN": 2.5}, "reverse_barrier_eV": {"HSE06": 1.07, "HISS": 1.08, "r²SCAN": 0.95}, "reaction_energy_eV": {"HSE06": 1.41, "HISS": 1.7, "r²SCAN": 1.55}, "agreement_of_the_functionals": {"spread_of_the_barrier": "0.30 eV, or 12% of HSE06's barrier", "all_give_the_reaction_energy_one_sign": true}, "paths": {"HSE06": {"distance_along_it_angstrom": [0.0, 0.95, 1.95, 2.52, 3.23, 3.9, 4.45], "uncorrected_energy_eV": [0.0, 0.38, 2.5, 1.88, 1.58, 1.54, 1.44], "lengths_angstrom": {"O87–Al164": [2.98, 2.54, 2.24, 2.19, 2.11, 2.06, 2.02], "O142–Al166": [3.26, 3.17, 3.13, 3.11, 3.03, 2.39, 2.0], "Al151–H274": [2.23, 2.11, 1.94, 2.11, 2.32, 2.31, 2.32], "Al155–H274": [1.61, 1.6, 2.22, 2.74, 3.14, 3.14, 3.15], "Al164–O206": [1.92, 2.19, 2.6, 2.7, 2.83, 2.89, 2.92], "Al165–H274": [1.92, 2.61, 3.12, 3.43, 3.72, 3.72, 3.72], "Al173–O201": [2.65, 2.8, 2.68, 2.51, 2.11, 2.1, 2.08], "O206–H274": [2.71, 2.35, 1.27, 0.98, 0.98, 0.98, 0.98]}}, "r²SCAN": {"distance_along_it_angstrom": [0.0, 0.84, 1.79, 2.52, 3.1, 3.81, 4.41], "uncorrected_energy_eV": [0.0, 0.26, 2.5, 1.92, 1.74, 1.69, 1.57], "lengths_angstrom": {"O87–Al164": [2.98, 2.9, 2.72, 2.54, 2.21, 2.08, 2.03], "O142–Al166": [3.24, 3.22, 3.19, 3.15, 3.09, 2.47, 2.01], "Al151–H274": [2.22, 2.13, 1.96, 2.21, 2.31, 2.32, 2.32], "Al155–H274": [1.61, 1.6, 2.3, 2.92, 3.12, 3.15, 3.16], "Al164–O206": [1.93, 1.96, 2.23, 2.49, 2.75, 2.87, 2.91], "Al165–H274": [1.92, 2.7, 3.19, 3.59, 3.73, 3.73, 3.74], "Al173–O201": [2.67, 2.82, 2.68, 2.42, 2.17, 2.12, 2.1], "O206–H274": [2.7, 2.29, 1.24, 0.98, 0.98, 0.98, 0.98]}}}, "hydrogen's_vibrations_in_r²SCAN": {"moving_atoms_with_all_others_held": ["H274"], "harmonic_modes_per_cm": {"start": [838, 1042, 1899], "top": ["1293i", 1026, 1408], "end": [700, 1096, 3276]}, "zero_point_energy_to_add_eV": {"barrier": {"H": -0.083, "D": -0.059}, "reverse_barrier": {"H": -0.164, "D": -0.116}, "reaction_energy": {"H": 0.08, "D": 0.057}}}, "rates": {"about": "Estimates as (kT/h) exp(−barrier/kT), with any zero-point term above, and with no entropy or tunnelling. They are for atoms that already lie as at that end, so the supply of a reactant isn't in them. A barrier under 0.15 eV has none, nor has a path with no top between its ends, or an end that is held or that lies over a dip. The isotope ratio is from the harmonic partition functions of the modes above. An error of 0.1 eV is a factor of 18 at 125 °C, and of 6 at 400 °C.", "forward at 125 °C": {"log10_per_second": {"HSE06": -17.4, "HISS": -21.2, "r²SCAN": -17.7}, "spread_in_decades": 3.8, "rate_over_that_with_D_for_every_moving_H": 2.2}, "forward at 400 °C": {"log10_per_second": {"HSE06": -4.8, "HISS": -7.0, "r²SCAN": -4.9}, "spread_in_decades": 2.2, "rate_over_that_with_D_for_every_moving_H": 1.7}, "reverse at 125 °C": {"log10_per_second": {"HSE06": 1.5, "HISS": 1.3, "r²SCAN": 3.0}, "spread_in_decades": 1.7, "rate_over_that_with_D_for_every_moving_H": 4.3}, "reverse at 400 °C": {"log10_per_second": {"HSE06": 6.4, "HISS": 6.3, "r²SCAN": 7.3}, "spread_in_decades": 1.0, "rate_over_that_with_D_for_every_moving_H": 2.5}}, "electrons_in_HSE06": {"gap of amorphous InGaZn₄O₇, eV": 2.47, "start": {"iao_charges": {"H274": -0.24, "Al155": 1.24, "Al165": 1.29, "Al151": 1.36, "O206": -0.9}}, "top": {"iao_charges": {"H274": 0.22, "Al155": 0.84, "Al165": 1.24, "Al151": 1.29, "O206": -0.84}, "localised orbitals over the valence edge of amorphous InGaZn₄O₇": [{"eV": 2.2, "spin": "both", "filling": 1.0, "largest_shares": {"H274": 0.25, "Al155": 0.22, "O206": 0.12, "O209": 0.06}}]}, "end": {"iao_charges": {"H274": 0.39, "Al155": 0.91, "Al165": 1.08, "Al151": 1.18, "O206": -0.78}, "localised orbitals over the valence edge of amorphous InGaZn₄O₇": [{"eV": 1.92, "spin": "both", "filling": 1.0, "largest_shares": {"Al155": 0.29, "Al165": 0.15, "Al151": 0.13, "O100": 0.08}}]}}, "ends_in_HSE06": {"start": [{"atom": "H274", "bonds_angstrom": {"Al155": 1.615, "Al165": 1.921}, "bond_angles_degrees": [94.6]}, {"atom": "Al155", "bonds_angstrom": {"H274": 1.615, "O218": 1.729, "O270": 1.744, "O201": 1.744}, "bond_angles_degrees": [90.4, 98.5, 107.1, 110.4, 113.2, 134.3]}, {"atom": "Al165", "bonds_angstrom": {"O254": 1.725, "O107": 1.772, "O201": 1.809, "O100": 1.846, "H274": 1.921}}, {"atom": "Al151", "bonds_angstrom": {"O206": 1.745, "O100": 1.803, "O225": 1.827, "O209": 1.837}, "bond_angles_degrees": [87.1, 99.8, 107.7, 111.8, 118.0, 130.2]}, {"atom": "O206", "bonds_angstrom": {"Al151": 1.745, "Al167": 1.831, "Al164": 1.924}, "bond_angles_degrees": [92.4, 124.0, 140.1]}], "end": [{"atom": "H274", "bonds_angstrom": {"O206": 0.98}}, {"atom": "Al155", "bonds_angstrom": {"O218": 1.777, "O270": 1.779, "O201": 1.825}, "bond_angles_degrees": [98.8, 105.5, 107.3]}, {"atom": "Al165", "bonds_angstrom": {"O254": 1.738, "O107": 1.799, "O100": 1.826, "O201": 1.947}, "bond_angles_degrees": [84.3, 91.0, 98.8, 108.0, 111.9, 156.9]}, {"atom": "Al151", "bonds_angstrom": {"O206": 1.837, "O209": 1.864, "O100": 1.868, "O225": 1.96}, "bond_angles_degrees": [93.1, 94.9, 97.4, 103.1, 108.0, 155.1]}, {"atom": "O206", "bonds_angstrom": {"H274": 0.98, "Al151": 1.837, "Al167": 1.91}, "bond_angles_degrees": [101.1, 106.8, 146.6]}]}, "near_atoms_in_HSE06_angstrom": {"start": {"H274": [-0.23, 0.96, 0.82], "O206": [-0.73, -1.34, -0.51], "Al151": [-1.87, -0.51, 0.51], "Al155": [0.09, 2.47, 0.36], "O207": [2.22, -0.63, 0.48], "O209": [-2.06, 0.71, -0.85], "O100": [-1.44, -0.26, 2.25], "Al167": [0.31, -2.85, -0.51], "Al164": [-1.4, -0.49, -2.1], "Al195": [1.66, -1.57, 1.83], "O218": [1.8, 2.45, 0.57], "O261": [0.21, -0.49, -2.99], "Al165": [-0.88, 1.47, 2.56], "O266": [0.64, -2.91, 1.33], "O201": [-0.7, 3.09, 1.79], "O270": [-0.43, 3.47, -0.98], "O225": [-3.53, -1.29, 0.46], "O230": [-0.03, -3.06, -2.36], "O256": [2.2, -2.98, -0.68], "O252": [-2.51, -1.8, -2.54], "O107": [0.55, 1.62, 3.59], "O87": [-0.83, 1.91, -3.76], "O244": [-1.09, -4.03, -0.51], "Al181": [-1.93, -3.42, -2.06], "O233": [-4.05, 1.21, 1.62], "Al153": [-4.75, 0.0, 0.51], "Al173": [0.81, 3.37, 3.94], "Al166": [-2.3, 1.37, -4.58], "O142": [-0.47, 2.7, -6.92]}, "top, those over 0.1 Å from the start": {"H274": [0.0, 0.0, 0.0], "O206": [-0.47, -1.14, -0.29], "Al151": [-1.85, -0.35, 0.48], "Al155": [0.06, 2.2, 0.29], "O209": [-2.15, 0.72, -1.0], "Al164": [-1.51, -0.14, -2.46], "O201": [-0.66, 3.01, 1.74], "O230": [-0.02, -2.98, -2.28], "O252": [-2.44, -1.68, -2.58], "O87": [-1.0, 1.76, -3.52], "Al181": [-1.88, -3.31, -2.06], "Al166": [-2.38, 1.43, -4.64], "O142": [-0.51, 2.68, -6.82]}, "end, those over 0.1 Å from the start": {"H274": [0.48, -0.66, -0.21], "O206": [-0.34, -1.2, -0.23], "Al151": [-1.67, -0.16, 0.48], "Al155": [0.01, 2.38, 0.46], "O209": [-2.03, 0.74, -1.11], "Al167": [0.38, -2.96, -0.42], "Al164": [-1.5, -0.05, -2.65], "O266": [0.73, -2.98, 1.4], "O201": [-0.38, 3.25, 2.02], "O270": [-0.43, 3.47, -0.88], "O225": [-3.34, -1.18, 0.4], "O230": [0.0, -3.04, -2.25], "O252": [-2.4, -1.62, -2.65], "O87": [-0.88, 1.67, -3.51], "O244": [-1.15, -3.95, -0.44], "Al181": [-1.88, -3.26, -2.07], "Al173": [0.73, 3.39, 3.77], "Al166": [-2.14, 1.52, -4.91], "O142": [-0.91, 2.42, -6.2]}}, "run_times": ["r²SCAN relaxation in our DFT code (273 atoms): 41 s on 16 vCPUs (AMD EPYC).", "r²SCAN single point with a search for lower states in our DFT code, 4 runs (273 atoms): 156 to 309 s each on 16 vCPUs (AMD EPYC, Intel Xeon).", "sketches of the reaction's routes from a model of springs: 5 s on 2 vCPUs (AMD EPYC).", "searches for saddles and their ends with a learned potential, and not DFT (273 atoms): 55 s on one shared H100.", "r²SCAN single point in our DFT code, 4 runs (273 atoms): 44 to 127 s each on 16 vCPUs (AMD EPYC, Intel Xeon).", "r²SCAN relaxation of a reaction's end in our DFT code, 4 runs (273 atoms): 98 to 218 s each on 16 vCPUs (AMD EPYC, Intel Xeon).", "r²SCAN elastic band in our DFT code (273 atoms): 874 s on 16 vCPUs (AMD EPYC).", "HSE06 relaxation in our DFT code (273 atoms): 400 s on 16 vCPUs (AMD EPYC).", "HSE06 single point with a search for lower states in our DFT code (273 atoms): 607 s on 32 vCPUs (AMD EPYC).", "HSE06 relaxation of a reaction's end in our DFT code, 2 runs (273 atoms): 18 to 28 s each on one H200.", "HSE06 elastic band in our DFT code (273 atoms): 125 s on one H200.", "HSE06 single point with a search for lower states in our DFT code, 3 runs (273 atoms): 37 to 46 s each on one H200.", "HISS single point with a search for lower states in our DFT code, 3 runs (273 atoms): 52 to 81 s each on one H200.", "HISS single point with a search for lower states in our DFT code (273 atoms): 625 s on 32 vCPUs (AMD EPYC).", "r²SCAN displacements of hydrogen in our DFT code, 3 runs (273 atoms): 172 to 396 s each on 16 vCPUs (AMD EPYC, Intel Xeon)."]}